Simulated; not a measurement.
{"title": "On bare anatase TiO₂(101), ZrCl₄ converts the oxide: one Ti atom leaves with Cl ligands, and the rest of the reagent stays", "sort": "conversion", "process": "A model of a step in thermal atomic layer etching. Materials and reagents are varied systematically, so this pair needn't be a known or workable etch.", "surface": "bare anatase TiO₂(101). The reacting atom is one of the top Ti atoms, chosen for its low coordination. It starts with 5 O as neighbours.", "notation": "Each energy is that of its equation's right side less the left, so it's negative where energy is released. What isn't in square brackets is a gas.", "series": [{"series": "On oxides, ZrCl₄ converts the oxide: a metal atom leaves with Cl ligands, and the rest of the reagent stays", "what_changes": "the surface", "here": "bare anatase TiO₂(101)"}, {"series": "On bare anatase TiO₂(101), a reagent converts the oxide: one Ti atom leaves with Cl ligands, and the rest of the reagent stays", "what_changes": "the reagent", "here": "ZrCl₄"}, {"series": "On bare anatase TiO₂(101), MCl₄ converts the oxide: one Ti atom leaves with Cl ligands, and the rest of the reagent stays", "what_changes": "the central atom M", "here": "Zr"}], "method": {"slab": "The slab was cut from the bulk crystal, with 4 corrugated layers, of which the lowest is held. Its back is bare and relaxed. For this record DFT relaxed all but the 48 held atoms of the slab's 192 (Ti₆₄O₁₂₈), in a periodic cell of 12.73 by 12.73 Å at 107° (1.55 nm²) that is 32.5 Å high.", "dft": "Plane-wave PAW DFT in our DFT code, with a cutoff of 570 eV (around which the plane waves fade out), the Γ point alone, Gaussian smearing of 0.02 eV and a dipole correction. Each gas is one molecule in a box, at the same cutoff. Structures were converged on r²SCAN+rVV10's own forces, to 0.03 eV/Å unless a doubt says otherwise, by our optimiser, in which a learned potential only chooses the next point. Each energy is then a single point with a search for lower electronic states, magnetic ones included. The values in HSE06-D3(BJ), rev-vdW-DF2, RPBE and ωB97M-V are such single points on r²SCAN+rVV10's structures, and not those methods' own minima or saddles. RPBE has no dispersion term, so can put a state that dispersion binds, as it does a large adsorbed molecule, far too high.", "search": "Each changed surface was searched with the potential PET-MAD-S 1.6, learned from r²SCAN without spin, with D3(BJ) added, in 432 relaxations from random starts, short hot dynamics, ligands placed anew and hops of anions. Only forms in which every ligand is whole and bonded to some metal atom or the new centre, and no other metal atom has moved by over 1.6 Å, were counted. Those counts include a deeper search, from new starts and with more moves of anions, for the surface with 1 Zr in place of its Ti atom. Molecules' shapes and spins were searched with the learned potential OrbMol-v2. DFT relaxed the lowest one or few of each, and its own lowest is given. A lower form may exist."}, "known_errors": ["This sort of step hasn't been checked against measurements on surfaces.", "A search with twice the effort and another seed led DFT to a form of one of the changed surfaces over 0.1 eV lower in 11 of 46 repeated cases (by up to 1.33 eV). Those repeats were made without any deeper search. On halides, slabs with 1.5 to 2.1 times the atoms changed 12 cases' energies by 0.076 eV on average (2.1% of their mean size), and by at most 0.22. VASP, on the same structures and where it found the same total moments, changed 26 cases' energies by 0.035 eV on average (1.3% of their mean size), and by at most 0.18. A finer k-mesh changed 24 cases' energies by 0.007 eV on average (0.2% of their mean size), and by at most 0.08.", "With two or more ligands on the atom, one search alone can miss a far lower form. ", "Molecules and crystals passed our check of the changes between like cases, against measured or tabulated enthalpies, which include the vibrations that these energies lack. r²SCAN+rVV10's mean errors, with their shares of the enthalpies' mean size, were 0.17 eV (5%) for 19 sublimations of halides, 0.10 eV (9%) for 13 gaseous dimers and adducts, 0.31 eV (33%) for 9 gas reactions that each exchange two to four F for Cl (half of it from InF₃ alone) and 0.33 eV (35%) for 4 reactions that form gaseous acetylacetonates. In the first two groups its values mostly lie above the enthalpies. On r²SCAN+rVV10's structures the four shares were 4, 8, 50 and 52% in HSE06-D3(BJ); 11, 10, 39 and 46% in rev-vdW-DF2; 43, 42, 41 and 53% in RPBE; 4, 5, 35 and 24% in ωB97M-V.", "Energies are electronic ones, extrapolated to no smearing, with no zero-point, thermal or entropy terms and no spin–orbit coupling. They hold for this slab and coverage, and the slab's size wasn't varied for this case.", "These are differences between minima. No barrier was calculated, nor any decomposition of the ligands, and each gas is the one written molecule, though some would condense or form larger ones.", "A conversion counts from the free reagent and the bare surface, so it includes the binding of all that stays. The merely adsorbed reagent may lie far lower, so a negative value doesn't show that the oxide is etched."], "values": [{"quantity": "energy of the conversion", "definition": "[the starting surface] + ZrCl₄ → [the surface with 1 Zr in place of its Ti atom] + TiCl₄", "eV": {"r²SCAN+rVV10": 0.19, "HSE06-D3(BJ)": 0.16, "rev-vdW-DF2": 0.16, "RPBE": 0.35, "ωB97M-V": 0.17}, "agreement": "The 4 methods with dispersion agree on the sign, and span 0.03 eV, or 16% of r²SCAN+rVV10's value. RPBE, without dispersion, has the same sign as r²SCAN+rVV10."}], "states": {"about": "All of these are r²SCAN+rVV10's, unless a key names another method. An atom's number is its place in the cell, and a bonded neighbour is any atom within about 1.3 times the sum of the covalent radii. A slab's gap and edges are those of the whole thin slab at its k-points, surface states and underside included, so they aren't the material's own. Where a molecule has no bound empty level, its LUMO is a state of its box. The dipole is the whole cell's, and is positive where its positive end is on top. Numbers differ from state to state. Positions are those of the reacting atom, its ligands and their bonded neighbours, or of the atoms around a vacancy, with the vacuum along +z.", "each": [{"state": "the starting surface", "formula": "Ti₆₄O₁₂₈", "bonded_neighbours_Å": {"Ti181": "O149 1.77, O189 1.82, O173 1.97, O175 1.97, O164 2.03"}, "bonds_that_tie_it_to_the_surface_Å": {"Ti181": [1.77, 1.82, 1.97, 1.97, 2.03]}, "bader_charges_e": {"Ti181": 2.29}, "gap_eV": {"r²SCAN+rVV10": 2.84, "HSE06-D3(BJ)": 3.98}, "band_edges_from_the_vacuum_eV": {"r²SCAN+rVV10": {"highest_filled": -7.83, "lowest_empty": -4.99}, "HSE06-D3(BJ)": {"highest_filled": -8.55, "lowest_empty": -4.58}}, "dipole_e_Å": 0.01, "positions_Å": "O149 4.03 8.75 16.42; O164 6.37 7.03 17.39; O173 4.08 6.37 18.14; O175 6.32 9.41 18.14; Ti181 4.79 8.19 17.92; O189 3.51 9.14 18.80"}, {"state": "ZrCl₄", "formula": "ZrCl₄", "bonded_neighbours_Å": {"Zr1": "Cl5 2.32, Cl2 2.32, Cl4 2.32, Cl3 2.32"}, "bader_charges_e": {"Zr1": 2.35, "Cl5": -0.59}}, {"state": "the surface with 1 Zr in place of its Ti atom", "formula": "Ti₆₃ZrO₁₂₈", "bonded_neighbours_Å": {"Zr192": "O149 1.93, O188 1.98, O173 2.07, O175 2.07, O164 2.14"}, "bonds_that_tie_it_to_the_surface_Å": {"Zr192": [1.93, 1.98, 2.07, 2.07, 2.14]}, "bader_charges_e": {"Zr192": 2.62}, "gap_eV": {"r²SCAN+rVV10": 2.85, "HSE06-D3(BJ)": 3.99}, "band_edges_from_the_vacuum_eV": {"r²SCAN+rVV10": {"highest_filled": -7.7, "lowest_empty": -4.85}, "HSE06-D3(BJ)": {"highest_filled": -8.43, "lowest_empty": -4.44}}, "dipole_e_Å": 0.11, "positions_Å": "O149 3.96 8.80 16.48; O164 6.41 7.00 17.40; O173 4.09 6.26 18.28; O175 6.43 9.43 18.28; O188 3.32 9.28 18.90; Zr192 4.78 8.20 18.12"}, {"state": "TiCl₄", "formula": "TiCl₄", "bonded_neighbours_Å": {"Ti1": "Cl3 2.17, Cl4 2.17, Cl5 2.17, Cl2 2.17"}, "bader_charges_e": {"Ti1": 2.03, "Cl2": -0.51, "Cl3": -0.51, "Cl4": -0.51, "Cl5": -0.51}, "homo_lumo_gap_eV": {"r²SCAN+rVV10": 4.08, "HSE06-D3(BJ)": 5.12}, "positions_Å": "Ti1 8.07 8.01 7.99; Cl2 9.58 6.68 7.18; Cl3 6.42 6.84 8.79; Cl4 8.94 9.21 9.58; Cl5 7.33 9.32 6.42"}]}, "run_times": ["r²SCAN+rVV10 relaxation in our DFT code, with the learned potential PET-MAD choosing the steps, 2 runs (192 atoms): 123 to 134 s each on 16 vCPUs (AMD EPYC, Intel Xeon).", "r²SCAN+rVV10 single point in our DFT code, with a search for lower electronic states, 2 runs (192 atoms): 195 to 296 s each on 16 vCPUs (AMD EPYC).", "search for low forms with the learned potential PET-MAD and D3(BJ), 4 runs (192 to 195 atoms): 5,394 to 9,321 s each on 16 vCPUs (AMD EPYC).", "search for low forms with the learned potential PET-MAD and D3(BJ) (192 atoms): 4,160 s on 32 vCPUs (AMD EPYC).", "rev-vdW-DF2 single point in our DFT code, with a search for lower electronic states, 2 runs (192 atoms): 165 to 201 s each on 16 vCPUs (AMD EPYC, Intel Xeon 6975P-C).", "RPBE single point in our DFT code, with a search for lower electronic states, 2 runs (192 atoms): 111 to 224 s each on 16 vCPUs (Intel Xeon).", "HSE06-D3(BJ) single point in our DFT code, with a search for lower electronic states (192 atoms): 30 s on one H200.", "ωB97M-V single point in our DFT code, with a search for lower electronic states (192 atoms): 55 s on one H200.", "search for a molecule's low forms with the learned potential OrbMol-v2, 2 runs (5 atoms): 11 to 16 s each on 8 vCPUs (AMD EPYC, Intel Xeon).", "r²SCAN+rVV10 relaxation of a molecule in our DFT code, with the learned potential OrbMol-v2 choosing the steps, 2 runs (5 atoms): 15 to 17 s each on 16 vCPUs (AMD EPYC).", "r²SCAN+rVV10 single point of a molecule in our DFT code, with a search for lower electronic states, 2 runs (5 atoms): 36 to 44 s each on 8 vCPUs (AMD EPYC).", "rev-vdW-DF2 single point of a molecule in our DFT code, with a search for lower electronic states, 2 runs (5 atoms): 20 to 27 s each on 8 vCPUs (AMD EPYC).", "RPBE single point of a molecule in our DFT code, with a search for lower electronic states, 2 runs (5 atoms): 10 to 11 s each on 8 vCPUs (AMD EPYC).", "HSE06-D3(BJ) single point of a molecule in our DFT code, with a search for lower electronic states (5 atoms): 12 s on one H200.", "ωB97M-V single point of a molecule in our DFT code, with a search for lower electronic states (5 atoms): 21 s on one H100.", "HSE06-D3(BJ) single point in our DFT code, with a search for lower electronic states (192 atoms): 26 s on one H100.", "ωB97M-V single point in our DFT code, with a search for lower electronic states (192 atoms): 65 s on one H100.", "HSE06-D3(BJ) single point of a molecule in our DFT code, with a search for lower electronic states (5 atoms): 10 s on one H100.", "ωB97M-V single point of a molecule in our DFT code, with a search for lower electronic states (5 atoms): 16 s on one H200."]}